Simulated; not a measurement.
{"step": "CHCHC(CC)CHCHCC* + O* → CCHC(CC)CHCHCC* + OH*", "face": "Ru(0001)", "about": "Part of a network of reactions for the thermal atomic layer deposition of Ru on itself. The slab was cut from the crystal at rev-vdW-DF2's lattice (a = 2.711, c = 4.276 Å), and is 6.4 Å thick, with its lowest 50% of atoms held. In rev-vdW-DF2's tests of this slab with Cl, CO and an adatom, a finer k-mesh than the energies' moved an energy of adsorption by up to 0.01 eV (0.5%), a wider cell (where the site was the same) by 0.01 eV (0.6%), and more held layers by 0.07 eV (3.3%), where the percentages are of those energies' mean size.", "method": "Plane-wave PAW DFT in our DFT code. rev-vdW-DF2 made the structures and vibrations, from starts that learned potentials proposed, and r²SCAN+rVV10, optB88-vdW and RPBE are single points on those structures. optB88-vdW is close kin to rev-vdW-DF2, so their agreement shows little, and RPBE has no dispersion, so it binds large fragments too weakly. A star marks what is adsorbed. Each fragment is alone in its cell on a clean face, where a film that grows is crowded and rough. Energies are electronic, with no zero-point energy unless they say so. The slab is Ru100, with its lowest 50 atoms held, in a cell of 1.59 nm² by 25 Å, with a dipole correction. Its k-mesh is 2×2 shifted for structures and 3×3 shifted for energies, which are extrapolated from a Gaussian smearing of 0.2 eV. Each energy had a search for lower electronic states. rev-vdW-DF2's also tested for a magnet, and the other methods have spin only where it found one. Wavenumbers are with the slab held still, so by the reduced mass the stretch of a bond to one of its atoms is too low, by up to about half where that atom is much the lighter. Reactants and products are each at their lowest found, and apart, from runs that aren't among those timed here. Atoms count as bonded within 1.22 times the sum of their covalent radii plus 0.1 Å, and hollows of different stacking aren't told apart.", "search": "The learned potential PET-MAD began 18 scans and 40 guesses with the bonds half made, and refined the lowest, which it also tried at 24 other places. Another learned potential climbed from 32 copies of the lowest tops. DFT tried 4 of the lowest paths, and a lower one may exist. Moves between sites and conformers are taken to be faster than the step. One calculator jumped between all these structures, which is the likely cause of any warning on its trajectory's energy.", "known_errors": ["Against 15 barriers of small molecules on Ru, Rh, Ir and NiAl, derived from measurements (three are those of functionals that match molecular beams, one of them RPBE), the mean absolute error was 0.41 eV (46% of the mean size) in rev-vdW-DF2, 0.50 (55%) in r²SCAN+rVV10, 0.35 (39%) in optB88-vdW and 0.16 (18%) in RPBE. On average rev-vdW-DF2 put the 7 from the gas 0.56 eV (77%) too low, the 5 splittings on the surface 0.29 eV (31%) too low and the 3 recombinations 0.28 eV (22%) too high. In rev-vdW-DF2, 29 differences between them of over 0.2 eV (0.87 on average) were 58% off, and 86% had the right sign. So rev-vdW-DF2 missed our pass mark (0.2 eV and 25%, with differences under 50% off and 85% right in sign). RPBE met it. Trends between faces are barely tested. No measured case had a halogen, a precursor or a large ligand, or was on Mo or a silicide.", "A random 162 steps were searched again on PET-MAD alone, about three times as hard and from another seed. In rev-vdW-DF2 its top was over 0.1 eV lower (about 14% of a typical barrier) in 24, and that much higher in 11. Only 10 of the lower ones were converged saddles that lead to the products, and those were at most 0.5 eV lower.", "As a test of the program alone, VASP made r²SCAN+rVV10 single points on the same structures for 1099 steps of smaller fragments without spin. Its barriers differed from our DFT code's by a mean 0.004 eV (0.6% of their mean size), and by at most 0.03."], "outcome": "The top is a saddle that was converged on DFT's forces, with a negative curvature along its mode. DFT relaxations from its two sides gave the structures before and after it. Those could stop at 0.05 eV/Å, so either may be a shelf and no true minimum.", "top_above_the_reactants_eV": {"rev-vdW-DF2": 1.38, "r²SCAN+rVV10": 1.48, "optB88-vdW": 1.39, "RPBE": 1.36, "range": "0.12 eV, 9% of their mean size (0.10 eV without RPBE)"}, "reaction_energy_eV": {"rev-vdW-DF2": 0.42, "r²SCAN+rVV10": 0.42, "optB88-vdW": 0.4, "RPBE": 0.39, "range": "0.03 eV, 7% of their mean size (0.02 eV without RPBE)", "signs": "agree"}, "rates": {"about": "By transition-state theory, at kT/h over the highest in free energy of the top and the two sides, with no tunnelling, diffusion or count of equivalent paths. Where two fragments meet, a constant is per site, and is to be multiplied by both coverages. The adsorbate's atoms vibrate harmonically on a rigid slab, with imaginary modes and those under 50 cm⁻¹ raised to that, which understates the entropy of what is loosely bound.", "°C": [200, 300, 400], "forward": {"rev-vdW-DF2_zero_point_change_to_the_top_eV": -0.12, "rev-vdW-DF2_prefactor_over_the_top_at_300_°C_per_s": "1.1e+13", "log10_rate_constant_per_s": {"rev-vdW-DF2": [-0.5, 2.0, 3.7], "r²SCAN+rVV10": [-1.5, 1.1, 2.9], "optB88-vdW": [-0.6, 1.9, 3.6], "RPBE": [-0.3, 2.1, 3.8], "range": [1.2, 1.0, 0.9], "range_without_RPBE": [1.0, 0.9, 0.8]}}, "backward": {"rev-vdW-DF2_zero_point_change_to_the_top_eV": -0.14, "rev-vdW-DF2_prefactor_over_the_top_at_300_°C_per_s": "4.2e+12", "log10_rate_constant_per_s": {"rev-vdW-DF2": [3.8, 5.4, 6.5], "r²SCAN+rVV10": [2.8, 4.5, 5.7], "optB88-vdW": [3.6, 5.1, 6.3], "RPBE": [3.7, 5.3, 6.4], "range": [1.0, 0.9, 0.8], "range_without_RPBE": [1.0, 0.9, 0.8]}}}, "in_rev-vdW-DF2": {"apart": {"CHCHC(CC)CHCHCC*": "C to 3 Ru (×4); C to 2 Ru; C to 1 Ru (×4)", "O*": "O to 3 Ru", "CCHC(CC)CHCHCC*": "C to 3 Ru (×5); C to 1 Ru (×4)", "OH*": "O to 3 Ru"}, "along_the_path": {"before": {"eV_against_the_top_on_the_structures_mesh": -1.07, "parting_C12–H13_Å": 1.1, "forming_H13–O14_Å": 2.28, "bonded": "C to 3 Ru (×3); C to 1 Ru (×4); C to 2 Ru (×2); O to 3 Ru"}, "top": {"eV_against_the_top_on_the_structures_mesh": 0.0, "parting_C12–H13_Å": 1.48, "forming_H13–O14_Å": 1.25, "bonded": "C to 3 Ru (×4); C to 1 Ru (×4); C to 2 Ru; H to 1 Ru; O to 3 Ru"}, "after": {"eV_against_the_top_on_the_structures_mesh": -0.88, "parting_C12–H13_Å": 4.3, "forming_H13–O14_Å": 0.97, "bonded": "C to 3 Ru (×5); C to 1 Ru (×4); O to 3 Ru"}}, "at_the_top": {"bonds_to_the_slab_Å": {"C1–Ru(s)": [2.01, 2.07, 2.15], "C2–Ru(s)": [2.07, 2.42, 2.44], "C3–Ru(s)": [2.28], "C5–Ru(s)": [2.32], "C7–Ru(s)": [2.23], "C8–Ru(s)": [2.14, 2.23], "C9–Ru(s)": [1.98, 2.2, 2.21], "C10–Ru(s)": [2.21], "C12–Ru(s)": [2.02, 2.17, 2.19], "H13–Ru(s)": [2.0], "O14–Ru(s)": [2.04, 2.16, 2.18]}, "own_bonds_Å": {"C1–C2": 1.38, "C2–C3": 1.43, "C3–C5": 1.43, "C5–C7": 1.49, "C7–C8": 1.45, "C8–C9": 1.35, "C7–C10": 1.44, "C10–C12": 1.43, "H13–O14": 1.25}, "bader_charge_e": -2.55, "bader_charges_e": {"C1": -0.45, "C2": -0.32, "C3": -0.04, "C5": -0.08, "C7": -0.01, "C8": -0.34, "C9": -0.37, "C10": -0.06, "C12": -0.55, "O14": -0.94}, "work_function_eV": {"clean": 5.29, "with_it": 4.9}, "d_band_centre_of_the_bonded_atoms_when_clean_eV": -1.46, "largest_move_of_a_slab_atom_Å": 0.22, "wavenumbers_cm-1": "1571i 194 204 231 272 282 287 300 319 345 351 384 392 414 433 449 460 478 519 523 553 612 694 762 802 854 866 884 917 1051 1142 1191 1238 1307 1315 1352 1375 1473 1525 3032 3039 3059", "structure_Å": "C1 0.00 0.00 1.35; C2 -0.94 0.96 1.68; C3 -2.13 1.31 2.38; H4 -2.63 0.51 2.95; C5 -2.78 2.58 2.34; H6 -3.78 2.60 2.80; C7 -2.17 3.91 2.12; C8 -3.02 4.98 1.67; C9 -4.21 5.60 1.48; C10 -0.73 4.03 2.19; H11 -0.21 3.21 2.71; C12 0.06 4.95 1.44; H13 1.50 4.95 1.78; O14 2.71 4.94 1.45; Ru(s) -1.41 -0.76 0.04; Ru(s) 1.41 -0.72 0.11; Ru(s) 0.03 1.67 0.00; Ru(s) -2.76 1.65 0.22; Ru(s) -1.32 3.96 0.06; Ru(s) -4.10 3.98 -0.01; Ru(s) -2.69 6.38 0.09; Ru(s) -5.42 6.34 0.11; Ru(s) 1.40 3.96 0.04; Ru(s) -0.01 6.43 0.08; Ru(s) 4.08 4.00 0.04; Ru(s) 2.76 6.42 0.05"}}, "notes": ["Whatever has over nine atoms other than H is in a wider cell than the rest. Each energy is taken against its own cell's clean slab."], "run_times": ["a search for a fragment's poses with the learned potential PET-MAD (113 atoms): 913 s on 16 vCPUs (AMD EPYC).", "a search for a step's saddles with the learned potential PET-MAD (114 atoms): 1,860 s on 16 vCPUs (AMD EPYC).", "rev-vdW-DF2 search for a saddle and its ends in our DFT code, with the learned potential PET-MAD choosing the steps, 2 runs (114 atoms): 1,302 to 2,338 s each on 16 vCPUs (AMD EPYC).", "rev-vdW-DF2 relaxation of a slab in our DFT code (100 atoms): 82 s on 16 vCPUs (AMD EPYC).", "rev-vdW-DF2 single point on a slab in our DFT code, with a search for lower electronic states, 2 runs (100 atoms): 47 to 779 s each on 16 vCPUs (AMD EPYC).", "r²SCAN+rVV10 single point on a slab in our DFT code, with a search for lower electronic states, 2 runs (100 to 114 atoms): 266 to 490 s each on 16 vCPUs (AMD EPYC).", "optB88-vdW single point on a slab in our DFT code, with a search for lower electronic states, 2 runs (100 to 114 atoms): 78 to 159 s each on 16 vCPUs (AMD EPYC).", "RPBE single point on a slab in our DFT code, with a search for lower electronic states, 2 runs (100 to 114 atoms): 54 to 130 s each on 16 vCPUs (AMD EPYC).", "searches for saddles and their ends with a learned potential, and not DFT (114 atoms): 11 s on one shared H100.", "a run of our DFT code that needed more memory (114 atoms): 1,058 s on 16 vCPUs (AMD EPYC).", "rev-vdW-DF2 single point on a slab in our DFT code, with a search for lower electronic states (114 atoms): 447 s on 32 vCPUs (AMD EPYC).", "rev-vdW-DF2 force constants of an adsorbate by finite differences in our DFT code, 3 runs (114 atoms): 1,021 to 1,531 s each on 16 vCPUs (AMD EPYC)."]}